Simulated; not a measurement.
{"formula": "ScHfAg2Sn2", "space_group": "P3m1", "property": "electric field gradients and quadrupole couplings", "method": {"name": "r²SCAN", "program": "dft", "known_error": "In our tests on 74 crystals, 83 quadrupole couplings of various elements lay typically 10% from the measured ones, and within 25% four times in five, though small ones can be far off."}, "notes": ["The gradients are for atoms at rest. Vzz is the tensor's principal value of largest size. A coupling is the size of eQVzz/h, for the isotope's tabulated quadrupole moment Q (Stone, IAEA, INDC(NDS)-0833, 2021). A site's number counts its element's sites in the structure's order.", "Spin–orbit coupling is left out, which can move the gradients at and beside Hf and Sn. In our tests it moved some heavy elements' by next to nothing, and Bi's in Bi₂Se₃ by over half."], "structure": {"cell": {"a": 4.643, "c": 6.712}, "sites": [["Sc", "1a", 0, 0, 0], ["Hf", "1a", 0, 0, 0.4994], ["Ag", "1b", "1/3", "2/3", 0.1915], ["Ag", "1c", "2/3", "1/3", 0.6844], ["Sn", "1b", "1/3", "2/3", 0.7643], ["Sn", "1c", "2/3", "1/3", 0.2641]], "relaxed_in": "r²SCAN", "starting_structure": "a calculated one from the Open Quantum Materials Database"}, "values": {"sites": {"Sc": {"Vzz_1e21_V_per_m2": -2.76, "asymmetry": 0.0, "Vzz_axis": "along c", "isotope": "45Sc", "quadrupole_coupling_size_MHz": 14.7, "highest_NQR_line_MHz": 3.15}, "Hf": {"Vzz_1e21_V_per_m2": -15.4, "asymmetry": 0.0, "isotope": "177Hf", "quadrupole_coupling_size_MHz": 1256, "highest_NQR_line_MHz": 269}, "Ag1": {"Vzz_1e21_V_per_m2": 0.36, "asymmetry": 0.0}, "Ag2": {"Vzz_1e21_V_per_m2": 1.47, "asymmetry": 0.0}, "Sn1": {"Vzz_1e21_V_per_m2": 2.11, "asymmetry": 0.0}, "Sn2": {"Vzz_1e21_V_per_m2": 5.23, "asymmetry": 0.0}}}, "ground_state": {"method": "r²SCAN", "program": "dft", "energy_above_hull_meV_per_atom": 78, "magnetic_order": "none"}, "notes_on_the_results": {"notes": ["At Hf, Ag1, Ag2, Sn1 and Sn2, a coarser mesh of k-points may change the gradient by up to a quarter, or by 0.04 × 10²¹ V/m² where it is small."]}, "run_times": {"this_property": ["r²SCAN single point with electric field gradients (6 atoms, 3,600 k-points): 16 s on 16 vCPUs (AMD EPYC).", "r²SCAN single point with electric field gradients (6 atoms, 1,764 k-points): 59 s on 4 vCPUs (AMD EPYC).", "Together these used 8.2 vCPU-minutes."]}}